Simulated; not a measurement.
{"formula": "Ac2RhBr", "space_group": "R-3m", "property": "plasma frequency and Fermi velocity", "method": {"name": "r²SCAN+rVV10", "program": "The DFT code and BoltzTraP2 26.3.1", "known_error": "In our tests on 28 metals, its plasma frequencies missed the measured ones by 13% in the median and were mostly too high, most of all in the magnets Fe and FeSn, at 1.7 and 2.6 times the measured."}, "notes": ["BoltzTraP2 interpolated the bands from 1248 irreducible k-points. The sums over the Fermi surface are at 300 K, without spin–orbit coupling. The plasma frequency is Drude's, unscreened. All electrons are taken to have one mean free path λ, which isn't calculated. Correlations that make electrons heavier are left out."], "values": {"plasma_frequency_eV": 2.04, "rms_fermi_velocity_1e5_m_per_s": 5.24, "resistivity_times_mean_free_path_1e-16_ohm_m2": 64.4, "lowest_plasma_frequency_eV": 0.7, "highest_plasma_frequency_eV": 2.45, "resistivity_times_mean_free_path_along_best_axis_1e-16_ohm_m2": 45.1, "resistivity_times_mean_free_path_along_worst_axis_1e-16_ohm_m2": 435}, "structure": {"cell": {"a": 4.291, "c": 24.647}, "sites": [["Ac", "6c", 0, 0, 0.2678], ["Rh", "3a", 0, 0, 0], ["Br", "3b", 0, 0, 0.5]], "relaxed_in": "r²SCAN+rVV10", "starting_structure": "a calculated one from the Alexandria database"}, "ground_state": {"method": "r²SCAN+rVV10", "program": "dft", "energy_above_hull_meV_per_atom": 0, "magnetic_order": "none"}, "notes_on_the_results": {"notes": ["The plasma frequency is 2.45 eV in the ab plane and 0.70 along c, with a root mean square of 2.04. On their own k-mesh, these sums have 0.19 states per eV and atom at the Fermi level.", "The resistivity times λ is 45.1 × 10⁻¹⁶ Ω m² in the ab plane and 435 along c, with a harmonic mean of 64.4."]}, "run_times": {"this_property": ["r²SCAN+rVV10 single point with band energies, 2 runs (4 atoms, 392 k-points): 11 s (bands at 66 k-points) and 14 s (bands at 169 k-points) on 4 vCPUs (AMD EPYC).", "r²SCAN+rVV10 single point with band energies, 5 runs (4 atoms, 392 k-points): from 6 s (bands at 320 k-points) to 15 s (bands at 1,248 k-points) on 16 vCPUs, summing to 53 s.", "BoltzTraP2, band interpolation and Boltzmann transport, 4 runs (4 atoms, 2 bands): from 2 s (66 irreducible k-points) to 9 s (1,248 irreducible k-points) on 4 vCPUs (AMD EPYC), summing to 16 s.", "Together these used 17 vCPU-minutes."]}}